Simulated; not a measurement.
{"formula": "SbSeI", "space_group": "Pnma", "property": "relaxed structure and ground state", "method": {"name": "PBE0", "program": "dft", "in_general": "The crystal is relaxed with density functional theory in a plane-wave PAW code, using PBE0, a hybrid functional with a quarter of exact exchange, with spin. DFT starts from a learned potential's guess (PET-MAD or PET-OMat) where that lies near the starting structure, and from the starting structure too where the guess goes far. A few collinear magnetic orders are tried wherever a moment survives, and the relaxation keeps the starting symmetry unless such an order lowers it. All this is at 0 K, for perfectly ordered crystals, without zero-point energy, spin–orbit coupling, a Hubbard U or long-range dispersion forces. Here r²SCAN relaxes each crystal first and searches its magnetic orders. PBE0 then relaxes it again on a coarser k-mesh, and its energy is corrected to the usual mesh by the change that r²SCAN shows between the two. In HSE06, where we tested it, that leaves an error of about 2 meV per atom in an insulator, and up to 20 in a metal. Where both functionals give a crystal no moments and a gap of over 0.15 eV, and r²SCAN shows that the coarser mesh displaces its structure, that is corrected in the same way.", "caveats": ["Spin–orbit coupling, which is left out, may narrow this gap. In our tests on 207 iodides, pooled over methods from PBE and r²SCAN to hybrids and G₀W₀, it took 0.2 eV off the gap in the median, and up to 0.5."]}, "structure": {"cell": {"a": 9.106, "b": 4.155, "c": 10.963}, "sites": [["Sb", "4c", 0.1001, 0.25, 0.1288], ["Se", "4c", 0.3378, 0.25, 0.4639], ["I", "4c", 0.028, 0.25, 0.6877]], "relaxed_in": "PBE0", "starting_structure": "a measured one from the Crystallography Open Database", "before_relaxation": {"space_group": "Pnma", "cell": {"a": 8.698, "b": 4.127, "c": 10.412}, "sites": [["Sb", "4c", 0.1183, 0.25, 0.1285], ["Se", "4c", 0.3346, 0.25, 0.4518], ["I", "4c", 0.0156, 0.25, 0.6735]]}}, "values": {"volume_Å3_per_atom": 34.57, "density_g_per_cm3": 5.25, "formation_energy_eV_per_atom": -0.345, "band_gap_eV": 2.7, "least_direct_gap_eV": 2.75, "magnetic_order": "none"}, "measured": ["Measured at an unlisted temperature: a = 8.698 Å, b = 4.127 Å and c = 10.412 Å (Ibanez et al., Journal of Solid State Chemistry, 1983; COD 1008204). The relaxed volume is 11.0% larger. In the measured cell, the relaxed fractional coordinates put every atom within 0.19 Å of its measured place."], "notes_on_the_results": {"notes": ["Relaxed SbSeI: space group Pnma, 12 atoms in the primitive cell, 34.57 Å³ per atom, 5.25 g/cm³", "Neighbours: Sb has 3 Se (1 at 2.60 and 2 at 2.81 Å) and 2 I at 3.12 Å. Se has 3 Sb (1 at 2.60 and 2 at 2.81 Å). I has 2 Sb at 3.12 Å (84° apart). The shortest Sb–Sb distance is 3.95 Å.", "The strongest bonds, judged by their lengths, form chains, and the shortest contact between those is Se–I at 3.74 Å.", "Formation energy: −0.345 eV per atom, from rhombohedral Sb (space group R-3m), trigonal Se (space group P3_121) and solid I₂ (space group Cmce).", "Magnetism: no moments.", "r²SCAN had relaxed the crystal to 33.88 Å³ per atom.", "Band gap (PBE0): 2.70 eV, indirect, from a point near k = (0.33, 0, 0) to a point near k = (0.39, 0, 0.42). At their nearest, the two edges' k-points lie 0.24 Å⁻¹ apart. The least direct gap is 2.75 eV, at a point near k = (0.26, 0, 0.32). Spin–orbit coupling, which is left out, may narrow this gap. In our tests on 207 iodides, pooled over methods from PBE and r²SCAN to hybrids and G₀W₀, it took 0.2 eV off the gap in the median, and up to 0.5. On this structure r²SCAN's gap is 1.70 eV, and its least direct gap is 1.75 eV. Here k is in the reciprocal axes of the conventional cell."]}, "run_times": {"this_calculation": ["r²SCAN single point, 3 runs (12 atoms): from 5 s (12 k-points) to 12 s (96 k-points) on 4 vCPUs (AMD EPYC), summing to 29 s.", "r²SCAN relaxation (12 atoms, 36 k-points, 10 steps): 26 s on 4 vCPUs (AMD EPYC).", "r²SCAN relaxation (12 atoms, 96 k-points, 2 steps): 7 s on 16 vCPUs (AMD EPYC).", "PBE0 relaxation (12 atoms, 12 k-points, 9 steps): 99 s on 16 vCPUs (AMD EPYC).", "r²SCAN single point with band energies, 2 runs (12 atoms, 24 k-points): 6 s (bands at 47 k-points) and 8 s (bands at 54 k-points) on 16 vCPUs (AMD EPYC).", "r²SCAN single point with band energies, 2 runs (12 atoms, 24 k-points): 7 s (bands at 6 k-points) and 10 s (bands at 22 k-points) on 4 vCPUs (AMD EPYC).", "PBE0 single point with band energies (12 atoms, 32 k-points, bands at 5 k-points): 71 s on 16 vCPUs (Intel Xeon).", "Together these used 56 vCPU-minutes."]}}